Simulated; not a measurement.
{"formula": "BiNiO3", "space_group": "P-1", "property": "refractive index and optical absorption", "method": {"name": "r²SCAN+U by independent particles, moved to HSE06's gap, without excitons, local fields, phonons or spin–orbit coupling", "program": "dft", "known_error": "We have no test on magnets, and in our tests on 54 other crystals with direct gaps over 1.2 eV, it missed the refractive index measured below the gap by 3% on average."}, "notes": ["In a magnet one shift for all transitions is crude, and those within an ion's own shell, which colour many such crystals, are missing. If p, d or f levels of Bi form a band edge, spin–orbit coupling mixes them, which can brighten a weak or forbidden transition, though not one that parity forbids.", "The onsets share the error of HSE06's gap. In our tests on 44 magnetic insulators of 3d metals, HSE06 missed the measured gap, mostly an edge of absorption, by 0.7 eV on average, and was usually too wide.", "Coordinates of k are in the reciprocal axes of the conventional cell.", "The remaining notes are on the crystal's structure and ground state.", "The measured crystal that matches it was made under high pressure, and may be only metastable at normal pressure.", "In our tests on oxides of divalent Mn or Ni, the gap in r²SCAN with a U was mostly too narrow, by up to 1.8 eV.", "r²SCAN+U can choose the wrong magnetic order, or give one to a crystal that really has none."], "structure": {"cell": {"a": 5.403, "b": 5.666, "c": 7.734, "alpha": 92.12, "beta": 90.05, "gamma": 91.71}, "sites": [["Bi", "2i", 0.0087, 0.5548, 0.2311], ["Bi", "2i", 0.4891, 0.0594, 0.2773], ["Ni", "1a", 0, 0, 0], ["Ni", "1b", 0, 0, 0.5], ["Ni", "1e", 0.5, 0.5, 0], ["Ni", "1h", 0.5, 0.5, 0.5], ["O", "2i", 0.1434, 0.0349, 0.7494], ["O", "2i", 0.1659, 0.328, 0.0306], ["O", "2i", 0.2151, 0.2699, 0.4128], ["O", "2i", 0.317, 0.8342, 0.0859], ["O", "2i", 0.3281, 0.8126, 0.4565], ["O", "2i", 0.3933, 0.5781, 0.7589]], "relaxed_in": "r²SCAN+U (U = 2.4 eV on Ni)", "starting_structure": "a calculated one from the Open Quantum Materials Database"}, "values": {"refractive_index_at_long_wavelengths": 2.64, "electronic_permittivity": 6.98, "refractive_index_at_589_nm": 3.22, "refractive_index_at_589_nm_by_polarisation": {"at 17° from a": 2.97, "at 13° from c": 3.26, "at 17° from b": 3.43}, "birefringence_at_long_wavelengths": 0.19, "birefringence_at_589_nm": 0.468, "abbe_number": null, "onset_of_direct_absorption_at_1_per_μm_eV": 1.83, "onset_above_band_gap_eV": 0.3, "onset_of_direct_absorption_at_10_per_μm_eV": 1.89, "direct_absorption_at_589_nm_per_μm": 20, "efficiency_of_an_ideal_solar_cell_0.5_μm_thick_by_direct_absorption_percent": 21.0}, "ground_state": {"method": "r²SCAN+U", "program": "dft", "energy_above_hull_meV_per_atom": 26, "magnetic_order": "ferrimagnetic"}, "notes_on_the_results": {"notes": ["Every transition is moved up by 0.73 eV, which makes the least direct gap 1.83 eV, as in HSE06. The band gap in HSE06 is 1.52 eV, and without phonons nothing is absorbed between the two.", "The transition across r²SCAN+U's least direct gap, at a point near k = (0.05, 0.44, −0.24), is weak: its Kane energy 2|p|²/m is 0.04 eV, as a mean over polarisations. No transition at that point up to 3.0 eV higher has a mean Kane energy of 1 eV. But absorption is strong just above that gap, so the transition across the least direct gap doesn't describe the edge.", "The polarisations' onsets lie close together: their spread, from where one reaches 1 per μm to where all do, is 0.01 eV.", "Up to 9 eV, the mean ε₂, smoothed by 0.1 eV, has peaks of 6.1 at 2.2 eV and 6.6 at 7.5 eV.", "Light of 589 nm lies above the direct gap, so the index there is the real part of a complex one, which we haven't tested and which can change fast with the wavelength. The mean index doesn't rise from 656 nm to 486, where it is 3.64 and 2.46, so it has no Abbe number.", "Sunlight (AM1.5G) offers 28.3 mA/cm² above the band gap of 1.52 eV, of which a film 500 nm thick on a mirror, with no reflection at its front, absorbs 18.8 by direct transitions. With only the radiative loss of a perfect absorber with that gap, a film's efficiency would be 21.0%. With so indirect a gap a real film also absorbs with a phonon's help, as silicon does, and could be far more efficient.", "The remaining notes are on the crystal's structure and ground state.", "The crystal's relaxation began in space group Pnma with 20 atoms in the primitive cell, and didn't keep that symmetry.", "Its opposed Ni moments are equal, as in an antiferromagnet, and it counts as ferrimagnetic only because no symmetry relates their sites."]}, "run_times": {"this_property": ["HSE06 single point with band energies (20 atoms, 32 k-points, bands at 4 k-points, spin-polarised): 62 s on 16 vCPUs (AMD EPYC).", "r²SCAN+U single point with independent-particle optics (20 atoms, 168 k-points, 84-point k-mesh for the optics, 177 bands, k·p interpolation between the k-points, spin-polarised): 86 s on 16 vCPUs (AMD EPYC).", "r²SCAN+U single point with independent-particle optics (20 atoms, 168 k-points, 1 k-point for the optics, 46 empty bands, spin-polarised): 90 s on 16 vCPUs (AMD EPYC).", "Together these used 63 vCPU-minutes."]}}